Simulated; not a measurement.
{"formula": "ZrWO4", "space_group": "I4_1/amd", "property": "magnetic ground state among collinear orders", "method": {"name": "r²SCAN+U (U = 3 eV on W)", "program": "dft", "known_error": "On oxides and halides with a U in our tests, it told rightly whether a magnet has a net moment or is an antiferromagnet in 158 of 184, missed measured ordered moments by 0.3 μB on average, and gave an order to 10 of 11 that really have none. Its competing phases and elements may have used one too. Put on one zero, their energies agreed within 0.13 meV per atom in nine of ten, but about one magnetic run in fifty ended in another state."}, "notes": ["The moments are spins alone, and a site's is that within a sphere whose radius is about 0.4 of its atom's shortest bond. That holds only a third to three quarters of a 4d or 5d ion's spin.", "The values with spin–orbit coupling rest on a further run, with no atom moved and the spins started along c. All the others leave it out.", "The gap in r²SCAN+U may be too narrow, but a U on Mo or W can also open a gap in a crystal that is really a metal.", "The magnetic orders were compared without spin–orbit coupling, which is strong on W, and can change which is lowest."], "caution": "Some of these results are doubtful; see the notes after them.", "values": {"magnetic_order": "ferromagnetic", "kind_of_order_is_decided_in_this_method": true, "net_moment_μB_per_formula_unit": 2.0, "magnetisation_T": 0.37, "site_moments_μB": {"W": 1.13}, "with_spin_orbit": {"sizes_of_spin_moments_μB": {"W": 1.11}, "net_spin_moment_μB_per_formula_unit": 1.98}, "without_it_on_the_same_k_points": {"sizes_of_spin_moments_μB": {"W": 1.13}, "net_spin_moment_μB_per_formula_unit": 2.0}, "list_of_orders": [{"order": "parallel spins", "energy_meV_per_magnetic_atom": 0}, {"order": "spins opposed in 1/4 of the W–W pairs at 3.55 Å and half at 5.03 Å", "energy_meV_per_magnetic_atom": 2.0}, {"order": "spins opposed in half of the W–W pairs at 3.55 Å and all at 5.03 Å", "energy_meV_per_magnetic_atom": 6.3}, {"order": "spins opposed in half of the W–W pairs at 3.55 Å and none at 5.03 Å", "energy_meV_per_magnetic_atom": 9.5}, {"order": "spins opposed in all of the W–W pairs at 3.55 Å and none at 5.03 Å", "energy_meV_per_magnetic_atom": 21}]}, "structure": {"origin_choice": 2, "cell": {"a": 5.026, "c": 10.055}, "sites": [["Zr", "4a", 0, 0.75, 0.125], ["W", "4b", 0, 0.25, 0.375], ["O", "16f", 0.2561, 0, 0]], "relaxed_in": "r²SCAN+U (U = 3 eV on W)", "starting_structure": "a calculated one from the Alexandria database"}, "ground_state": {"method": "r²SCAN+U", "program": "dft", "energy_above_hull_meV_per_atom": 42}, "notes_on_the_results": {"notes": ["By their coarse meshes of k-points, the list's energies can be several meV off.", "One compound that might be among its lowest competing phases, W₈O₂₁ (from the Materials Project, space group Pbam, with 116 atoms in its primitive cell), went uncalculated, so the energy above the hull may be too low.", "This is the lowest state found from seven collinear starts. The list's distances and energies, per W, are from rougher runs with fewer k-points, on the structure relaxed from parallel spins. With the full k-points, and relaxed only where that promised a gain, the best other state lies 2.0 meV per W higher. The list leaves out further states, from +13.0 up.", "The electrons with a U may settle in several states, and this is the lowest that a search found in this cell."]}}